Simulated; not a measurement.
{"formula": "Cs2KInSb2", "space_group": "Ibam", "property": "effective masses", "method": {"name": "r²SCAN+rVV10 without spin–orbit coupling or phonons, as the bare bands' conductivity masses, averaged over each edge's carriers at 300 K", "program": "The DFT code and BoltzTraP2 26.3.1", "known_error": "In our tests against HSE06 with spin–orbit coupling, r²SCAN's mean masses were 8% off for the electrons of 12 semiconductors and 13% off for the holes of nine, which were mostly too light."}, "notes": ["A carrier's mass is the harmonic mean over directions.", "The distance to the next band is the least at one k-point, among the states within 0.1 eV of the edge.", "Spin–orbit coupling on its heavy atoms can change the masses markedly.", "Coordinates of k are in the reciprocal axes of the conventional cell.", "The remaining notes are on the crystal's structure and ground state.", "The gap in r²SCAN+rVV10 is typically 20 to 30% too narrow, by our tests.", "With spin–orbit coupling a gap in r²SCAN+rVV10 is usually too narrow, so it needn't be nearer the real one than the gap without."], "caution": "Some of these results are doubtful; see the notes after them.", "values": {"electron_mass_mₑ": 0.73, "electron_masses_by_direction_mₑ": {"along c": 0.32, "along a": 1.9, "along b": 2.0}, "electron_density_of_states_mass_mₑ": 2.0, "effective_density_of_conduction_states_at_300_K_per_cm3": 7.2e+19, "conduction_bottom_at": "Γ", "distance_to_the_next_conduction_band_eV": 0.09, "hole_mass_mₑ": 1.2, "hole_masses_by_direction_mₑ": {"along a": 0.55, "along c": 2.7, "along b": 3.7}, "hole_density_of_states_mass_mₑ": 2.3, "effective_density_of_valence_states_at_300_K_per_cm3": 8.7e+19, "valence_top_at": "near k = (0, 0.67, 0)", "distance_to_the_next_valence_band_eV": 0.02}, "structure": {"cell": {"a": 7.949, "b": 16.769, "c": 7.561}, "sites": [["Cs", "8j", 0.2542, 0.3292, 0], ["K", "4a", 0, 0, 0.25], ["In", "4b", 0.5, 0, 0.25], ["Sb", "8j", 0.1963, 0.5955, 0]], "relaxed_in": "r²SCAN+rVV10", "starting_structure": "a calculated one from the Open Quantum Materials Database"}, "ground_state": {"method": "r²SCAN+rVV10", "program": "dft", "energy_above_hull_meV_per_atom": 0, "magnetic_order": "none"}, "notes_on_the_results": {"notes": ["With spin–orbit coupling the conduction bottom is at a point near k = (0, 0.98, 0.35), so the electrons' masses may differ from these."]}, "run_times": {"this_property": ["r²SCAN+rVV10 single point with band energies, 6 runs (12 atoms, 3×3×3 k-mesh): from 5 s (bands at 26 k-points) to 26 s (bands at 320 k-points) on 16 vCPUs, summing to 98 s.", "r²SCAN+rVV10 single point with band energies (12 atoms, 3×3×3 k-mesh, bands at 2 k-points): 27 s on 4 vCPUs (Intel Xeon).", "BoltzTraP2, band interpolation and Boltzmann transport (12 atoms, 6 bands, 681 irreducible k-points): 15 s on 4 vCPUs (AMD EPYC).", "Together these used 29 vCPU-minutes."]}}